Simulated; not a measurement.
{"formula": "NbO2F", "space_group": "Cc", "property": "large polarons", "method": {"name": "r²SCAN, by Fröhlich's model and Feynman's solution of it, from the band masses, the Born charges and the vibrations at Γ", "program": "dft", "known_error": "In our tests on six simple semiconductors and halides, the electrons' coupling lay within 20% of the value that follows from measurements in five (listed by Devreese, arXiv:cond-mat/0004497) and was half of it in CuCl (whose measured phonon we took from memory), and holes, edges of d or f bands and compounds of Pb, Bi or Po weren't tested."}, "notes": ["Masses are in electron masses, at the polar phonons' energy from each band edge, and α is the Fröhlich coupling. The model leaves out short-range forces, which can trap a carrier whatever its α.", "Here k is in the reciprocal vectors of the cell that is given.", "The remaining notes are on the crystal's structure and ground state.", "The gap in r²SCAN is typically 20 to 30% too narrow, by our tests."], "caution": "Some of these results are doubtful; see the notes after them.", "structure": {"cell": {"a": 9.389, "b": 5.545, "c": 5.595, "beta": 125.55}, "sites": [["Nb", "4a", 0, 0.2183, 0], ["O", "4a", 0.0391, 0.0274, 0.7668], ["O", "4a", 0.2614, 0.3016, 0.2713], ["F", "4a", 0.4859, 0.0246, 0.7671]], "relaxed_in": "r²SCAN", "starting_structure": "a calculated one from the Materials Project"}, "values": {"electron_frohlich_coupling": null, "electron_polaron_binding_meV": null, "electron_polaron_mass_m_e": null, "hole_frohlich_coupling": null, "hole_polaron_binding_meV": null, "hole_polaron_mass_m_e": null, "mean_longitudinal_polar_phonon_meV": 82}, "ground_state": {"method": "r²SCAN", "program": "dft", "energy_above_hull_meV_per_atom": 37, "magnetic_order": "none"}, "notes_on_the_results": {"notes": ["ε∞ is 4.26 and ε₀ is 49.8, and 1/ε∞ − 1/ε₀, as a mean over directions, is 0.214. The longitudinal polar modes that screen most lie between 36 and 117 meV. One mean stands for them only roughly.", "Electrons, at Γ: the conductivity mass is 0.86, and α uses ⟨√m⟩² = 1.2. Summed over the polar modes, α is 3.04, and with a mean phonon of 82 meV the length √(ħ/2mω) is 6.2 Å. The polaron is bound by 262 meV, and its mass is 2.1. With the band's anisotropy, the coupling is taken to add to the polaron's mass as α = 3.86 would in a round band. By direction and band, the masses run from about 0.54 to 19 or more, so one mass stands for them only roughly. None of these numbers for the electrons counts as a value, since in r²SCAN another valley at the zone-boundary point k = (1, 0, 0), or a flat stretch of the band, lies within 0.05 eV of their edge, and the model leaves that out.", "Holes, at the zone-boundary point k = (0.5, 0.5, −0.5): the conductivity mass is 2.2, and α uses ⟨√m⟩² = 2.8. Summed over the polar modes, α is 4.88, and with a mean phonon of 82 meV the length √(ħ/2mω) is 4.1 Å. The polaron is bound by 429 meV, and its mass is 29. With the band's anisotropy, the coupling is taken to add to the polaron's mass as α = 6.92 would in a round band. By direction and band, the masses run from about 1.1 to 28 or more, so one mass stands for them only roughly. The polaron's mass is unsure, since at so strong a coupling it rises steeply with any error in α, and the carrier may trap itself. None of these numbers for the holes counts as a value, since in r²SCAN another valley at a point near k = (0, 0.06, 0), or a flat stretch of the band, lies within 0.05 eV of their edge, and the model leaves that out.", "The remaining notes are on the crystal's structure and ground state.", "The crystal lies 37 meV per atom above another structure of this formula, one from our own calculations in space group P3_121."]}, "run_times": {"this_property": ["r²SCAN DFPT Γ-point phonons, permittivity and Born charges with their ground state (8 atoms, 5×5×5 k-mesh, further k-points of its own for the field's response): 20 s on 16 vCPUs (AMD EPYC).", "r²SCAN single point with band energies, 6 runs (8 atoms, 72 k-points): from 6 s (bands at 22 k-points) to 24 s (bands at 189 k-points) on 4 vCPUs (AMD EPYC), summing to 67 s.", "Together these used 9.8 vCPU-minutes."]}}